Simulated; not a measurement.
{"formula": "Cu2AuPS4", "space_group": "I-42m", "property": "refractive index and optical absorption", "method": {"name": "r²SCAN by independent particles, moved to HSE06's gap, without excitons, local fields, phonons or spin–orbit coupling", "program": "dft", "known_error": "In our tests on 54 crystals with direct gaps over 1.2 eV, it missed the refractive index measured below the gap by 3% on average, while Abbe numbers were about a quarter too high, and absorption near the edge was often only half the measured."}, "notes": ["Local fields, which are strong in a molecule or a molecular ion, would lower the index most along its bonds, and can halve the birefringence. If p, d or f levels of Au form a band edge, spin–orbit coupling mixes them, which can shrink the spread between polarisations.", "The onsets share the error of HSE06's gap. In our tests on 80 compounds of Cu or Ag, HSE06 missed the measured gap by 0.35 eV on average, and was usually too narrow.", "The remaining notes are on the crystal's structure and ground state.", "r²SCAN puts Cu's and Ag's filled d levels too high, so such a compound's gap is typically 0.6 to 1.1 eV too narrow, and can close."], "caution": "Some of these results are doubtful; see the notes after them.", "values": {"refractive_index_at_long_wavelengths": 2.93, "electronic_permittivity": 8.58, "refractive_index_at_589_nm": 3.4, "refractive_index_at_589_nm_by_polarisation": {"across c": 3.44, "along c": 3.3}, "birefringence_at_long_wavelengths": 0.092, "birefringence_at_589_nm": 0.14, "abbe_number": null, "onset_of_direct_absorption_at_1_per_μm_eV": 2.03, "onset_above_band_gap_eV": 0.16, "onset_of_direct_absorption_at_10_per_μm_eV": 2.65, "direct_absorption_at_589_nm_per_μm": 2.0, "efficiency_of_an_ideal_solar_cell_0.5_μm_thick_by_direct_absorption_percent": 20.5}, "structure": {"cell": {"a": 5.42, "c": 9.951}, "sites": [["Cu", "4d", 0, 0.5, 0.25], ["Au", "2a", 0, 0, 0], ["P", "2b", 0, 0, 0.5], ["S", "8i", 0.2173, 0.2173, 0.3737]], "relaxed_in": "r²SCAN", "starting_structure": "a calculated one from the Alexandria database"}, "ground_state": {"method": "r²SCAN", "program": "dft", "energy_above_hull_meV_per_atom": 59, "magnetic_order": "none"}, "notes_on_the_results": {"notes": ["Every transition is moved up by 0.80 eV, which makes the least direct gap 1.93 eV, as in HSE06. The band gap in HSE06 is 1.88 eV, and without phonons nothing is absorbed between the two.", "The transition across r²SCAN's least direct gap, at Γ, is allowed: its Kane energy 2|p|²/m is 1.2 eV, as a mean over polarisations (0.00 across c and 3.7 along c). Another strong transition lies only 0.11 eV higher, and isn't counted.", "Some polarisation reaches 1 per μm at 1.96 eV, and at 2.06 eV all of them do, a spread of 0.11 eV. By axis, it is first reached at 2.06 eV across c and 1.96 eV along c.", "Up to 9 eV, the mean ε₂, smoothed, has peaks of 8.2 at 3.0 eV, 12 at 4.5 eV and 7.5 at 8.0 eV.", "Light of 589 nm lies above the direct gap, so the index there is the real part of a complex one, which we haven't tested and which can change fast with the wavelength. The mean index rises by 0.4245 from 656 to 486 nm, for an Abbe number of 5.6, which doesn't count, since the crystal absorbs at or near those wavelengths.", "Sunlight (AM1.5G) offers 17.6 mA/cm² above the band gap of 1.88 eV, of which a film 500 nm thick on a mirror, with no reflection at its front, absorbs 14.2. With only the radiative loss of a perfect absorber with that gap, a film's efficiency would be 20.5%."]}, "run_times": {"this_property": ["HSE06 single point with band energies (8 atoms, 5×5×5 k-mesh, bands at 3 k-points): 40 s on 16 vCPUs (AMD EPYC).", "r²SCAN single point with independent-particle optics, 2 runs (8 atoms, 5×5×5 k-mesh): 11 s (1 k-point for the optics, 12 empty bands) and 74 s (30 empty bands) on 4 vCPUs (Intel Xeon).", "Together these used 16 vCPU-minutes."]}}